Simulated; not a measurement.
{"formula": "Ca2NiCu2", "space_group": "Immm", "property": "orbital make-up of the electronic states", "method": {"name": "r²SCAN, with Löwdin's projections of the states", "program": "our DFT code", "known_error": "In our tests on 61 crystals, our DFT code and VASP agreed within 0.05 eV on a centre and 1 point on a share nine times in ten, but another choice of orbitals often changes a share by 10 to 60% of itself, and typically moves a centre by 0.1 eV, or by 0.3 for an early metal's d and 0.7 for a metal's p."}, "notes": ["Our DFT code projects the states on free atoms' orbitals, made orthogonal by Löwdin's method, and our own script averages over energy, so counts and shares are approximate.", "A shell's centre is the mean energy of the middle 80% of its filled states, over all its element's atoms, and its marks are the means around their 10% and 90% points. Its count includes its share of the bonds, so a formally empty shell has one too.", "Energies are from the Fermi level, and states are counted down to −12 eV. A shell may have gaps between its marks, so its centre is a mean and needn't be a level. Weight in a distant band can pull a mark far out, and the centre too.", "Densities of states are of both spins, and are converged to about 5%, except beside narrow peaks and in dips. Those at the Fermi level are averaged over about 0.1 eV, so beside a steep edge they take in its tail.", "The empty d shell of Ca is projected on for the shares, and not for the counts.", "The d shell of Ca is wide enough to take in part of the neighbours' states, so its weight at the Fermi level can be too high."], "caution": "Some of these results are doubtful; see the notes after them.", "structure": {"cell": {"a": 4.293, "b": 4.974, "c": 8.953}, "sites": [["Ca", "4i", 0, 0, 0.3106], ["Ni", "2b", 0, 0.5, 0.5], ["Cu", "4g", 0, 0.2442, 0]], "relaxed_in": "r²SCAN", "starting_structure": "a calculated one from the Alexandria database"}, "values": {"filled_shells": {"Ni 3d": {"electrons_per_atom": 9.1, "centre_eV": -1.32, "lower_mark_eV": -2.6, "upper_mark_eV": -0.7}, "Cu 3d": {"electrons_per_atom": 9.8, "centre_eV": -3.2, "lower_mark_eV": -3.8, "upper_mark_eV": -2.3}}, "states_at_the_fermi_level_per_eV_per_atom": 0.51, "mean_states_per_eV_per_atom_in_ranges_from_the_fermi_level": {"−1.5 to 0 eV": 1.24, "−0.3 to 0 eV": 0.48, "0 to 0.3 eV": 0.55, "0 to 1.5 eV": 0.6}, "shares_at_the_fermi_level_percent": {"Ca 3d": 28, "Ni 3d": 23, "Cu 3d": 7, "the rest": 42}, "states_at_the_fermi_level_per_eV_per_atom_of_its_element": {"Ca 3d": 0.36, "Ni 3d": 0.58, "Cu 3d": 0.089}}, "ground_state": {"method": "r²SCAN", "program": "our DFT code", "energy_above_hull_meV_per_atom": 28, "magnetic_order": "none"}, "notes_on_the_results": {"notes": ["Within 1.5 eV of the Fermi level the density of states, per eV and atom and averaged over about 0.1 eV, is highest (2.86) at −1.35 eV. It stays above half of that from −1.63 to −1.02 eV, which reaches beyond those 1.5 eV. Within 1.5 eV of the Fermi level it is lowest (0.47) at −0.20 eV.", "The rest of the states lies in shells that aren't named, such as most elements' outer s, or in no orbital, as between the atoms. At the Fermi level it is so large that the named shells are a poor description. Most metals' empty p shells aren't projected on, so their neighbours' counts and shares take in part of that weight."]}, "run_times": {"this_property": ["Our DFT code, r²SCAN single point with density of states, 2 runs (5 atoms, 9×9×9 k-mesh, 17×17×17 k-mesh for the density of states): 20 to 24 s each on 16 vCPUs (AMD EPYC).", "Of these, the runs added for the analysis of the shells (methods run: r²SCAN) used 6.4 vCPU-minutes.", "Of these, the runs added for the analysis of the Fermi level (methods run: r²SCAN) used 5.3 vCPU-minutes.", "A calculation may also rest on runs that weren't added for it."]}}